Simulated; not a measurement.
{"material": "Rh(111) on ZnWO₄(010) (wolframite structure)", "family": "metal films on oxides and halides", "design": {"metal": "Rh(111)", "substrate": "ZnWO4(010)"}, "interface": "Rh(111) on ZnWO₄(010) (wolframite structure)", "metal_structure": "fcc", "model": "A clean film on a clean face, at 0 K. It is strained to a common cell with at least six of its atoms to a layer, and never to a smaller one or a multiple of that, even where the two lattices match, so it usually meets the face at many different sites. The work of adhesion is the work to part them, or twice the metal's surface energy if that is less. The contact angle follows from it by the Young–Dupré equation.", "method": "r²SCAN+rVV10 with PAW at 450 eV, in the DFT code. The learned potential PET-MAD searched for the face's reconstruction and the film's placing, and DFT relaxed the lowest that it found, with the ceramic's lower half held and the film's outer layers rigid. There is no dipole correction. Each material's crystal and surface energy, and an insulator's band edges, were calculated once beforehand, and aren't among this design's timed runs.", "check_against_measurements": {"summary": "The work of adhesion was compared with published wetting, mostly read at second hand (Harding 1970, Ogino 1973, Li 1992, Gladkikh 2015, and others). Nearly all is of liquid drops, whose works were divided by 0.78, the median ratio of the liquids' measured tensions to the calculated surface energies. On 46 pairs, changes were 0.73 J/m² off, against 0.84 for predicting none, but changes of substrate alone were no better than predicting none, and Fe, Co and Ni on silica came out about 1 J/m² too low. So the least change is supported only for a change of metal. A single contact angle, fitted to all pairs, does better, at 0.60. Pairs that reacted in the laboratory were left out, though some are allowed here, such as Ti on MgO. The angle was not scored, and the height and the barrier are unchecked. Three pairs that were found later, on Y₂O₃ and BaTiO₃, were missed by 0.4 to 0.6 J/m², and leave those figures nearly as they are. Only 16 of the listed crystals were compared, so the rest are unchecked, as are films of Sb, Bi and compounds.", "properties": {"work of adhesion": {"bar": "missed, with an error in a change of 0.73 J/m² where at most 0.45 was allowed, and 73% of signs right where 80% were needed", "least_change_taken_as_resolved": "0.8 J/m²"}}, "failed": {"a work of adhesion's change between two substrates": "an error in a change of 0.68 J/m², against a bar of 0.45 and 0.60 for predicting no change"}}, "known_limit": "The work to part is the strained film's, while the metal's surface energy is the unstrained one. The contact angle, the cap on the work of adhesion and any interface energy therefore mix the two, and may be biased where the strain changes the film's area by over 5%, as it does in this cell. The size of that bias wasn't calculated.", "warnings": ["A barrier below about 1 eV may be no barrier at all, since r²SCAN's Fermi level stops near its own conduction edge, which lies up to 0.8 eV below HSE06's.", "There is no Hubbard U, and no spin unless the metal is a magnet, so electrons that pass to the oxide's cations are poorly described."], "work_of_adhesion_J_per_m2": 1.22, "work_to_part_J_per_m2": 1.22, "work_to_part_before_sides_relax_J_per_m2": 1.53, "work_to_part_by_PET_MAD_J_per_m2": 0.83, "given_back_as_sides_relax_J_per_m2": {"film": 0.05, "ceramic": 0.26}, "contact_angle_degrees": 123, "metal_surface_energy_J_per_m2": 2.67, "ceramic_surface_energy_mean_of_both_faces_J_per_m2": 0.68, "first_layer_above_highest_ceramic_atom_angstrom": 2.0, "first_layer_to_nearest_ceramic_atom": {"Rh–O": {"least_angstrom": 2.1, "mean_angstrom": 2.46, "film_atoms": 10, "film_atoms_near_the_least": 6, "near_means_within_angstrom": 0.35}, "Rh–Zn": {"least_angstrom": 2.62, "mean_angstrom": 2.94, "film_atoms": 10, "film_atoms_near_the_least": 6, "near_means_within_angstrom": 0.35}, "Rh–W": {"least_angstrom": 3.45, "mean_angstrom": 3.68, "film_atoms": 10, "film_atoms_near_the_least": 6, "near_means_within_angstrom": 0.35}}, "in_the_top_angstrom_of_a_cell_of_the_bare_face": "2 O and 1 Zn", "area_angstrom2": 68.5, "film_principal_strains": [0.0577, 0.0419], "angle_as_laid_between_film_shortest_in_plane_bond_and_face_shortest_repeat_degrees": 0.0, "k_mesh": [5, 2, 1], "electron_barrier_with_HSE06_edges_eV": 0.83, "ceramic_HSE06_gap_on_its_mesh_eV": 4.42, "barrier_range_over_the_middle_atoms_eV": 0.11, "barrier_definition": "The bulk's HSE06 conduction edge, lined up on the electrostatic potential at the slab's middle atoms, less the slab's r²SCAN+rVV10 Fermi level. The range is the span of those atoms' line-ups. That span is between single sites of a thin, relaxed slab, and isn't the mean's error. In 173 test designs the innermost atoms alone moved the mean by at most about 0.25 eV.", "bulk_HSE06_and_r2SCAN_edges_seconds_on_16_CPUs": 89, "crystals": ["ZnWO₄ is indexed in P2/c, with a = 4.657 Å, b = 5.696 Å, c = 4.901 Å, β = 90.5°, as DFT relaxed it. It started from the Crystallography Open Database's entry 1520641, which PET-MAD relaxed first."], "structure_relaxed_by_PET_MAD": {"cell_angstrom": [[-4.901, 0.0, 0.0], [0.114, -13.971, 0.0], [0.0, 0.0, 29.53]], "elements": ["O", "O", "O", "O", "O", "O", "Zn", "Zn", "Zn", "W", "W", "W", "O", "O", "O", "O", "O", "O", "O", "O", "O", "O", "O", "O", "W", "W", "W", "Zn", "Zn", "Zn", "O", "O", "O", "O", "O", "O", "O", "O", "O", "O", "O", "O", "Zn", "Zn", "Zn", "W", "W", "W", "O", "O", "O", "O", "O", "O", "O", "O", "O", "O", "O", "O", "W", "W", "W", "Zn", "Zn", "Zn", "O", "O", "O", "O", "O", "O", "Rh", "Rh", "Rh", "Rh", "Rh", "Rh", "Rh", "Rh", "Rh", "Rh", "Rh", "Rh", "Rh", "Rh", "Rh", "Rh", "Rh", "Rh", "Rh", "Rh", "Rh", "Rh", "Rh", "Rh", "Rh", "Rh", "Rh", "Rh", "Rh", "Rh", "Rh", "Rh", "Rh", "Rh", "Rh", "Rh", "Rh", "Rh", "Rh", "Rh"], "positions_angstrom": [[-2.04, -8.113, 5.503], [-2.078, -3.456, 5.503], [-2.002, -12.769, 5.503], [-0.279, -5.847, 5.5], [-0.317, -1.19, 5.5], [-0.241, -10.504, 5.5], [-3.591, -9.308, 6.032], [-3.629, -4.651, 6.032], [-3.553, -13.964, 6.032], [-1.161, -6.977, 6.558], [-1.199, -2.32, 6.558], [-1.123, -11.633, 6.558], [-4.554, -8.014, 7.081], [-4.592, -3.357, 7.081], [-4.516, -12.67, 7.081], [-2.671, -5.949, 7.081], [-2.709, -1.292, 7.081], [-2.633, -10.606, 7.081], [-0.248, -5.97, 8.253], [-0.286, -1.313, 8.253], [-0.21, -10.627, 8.253], [-2.083, -7.998, 8.256], [-2.121, -3.341, 8.256], [-2.045, -12.655, 8.256], [-3.616, -6.988, 8.725], [-3.654, -2.331, 8.725], [-3.578, -11.645, 8.725], [-1.186, -4.659, 9.477], [-1.225, -0.002, 9.477], [-1.148, -9.316, 9.477], [-2.878, -5.79, 9.826], [-2.916, -1.134, 9.826], [-2.84, -10.447, 9.826], [-4.36, -8.18, 9.826], [-4.398, -3.523, 9.826], [-4.322, -12.837, 9.826], [-1.9, -8.182, 11.248], [-1.942, -3.519, 11.258], [-1.878, -12.829, 11.24], [-0.424, -5.797, 11.228], [-0.478, -1.126, 11.266], [-0.399, -10.446, 11.254], [-3.598, -9.316, 11.49], [-3.64, -4.65, 11.492], [-3.674, -0.01, 11.5], [-1.154, -6.985, 12.334], [-1.208, -2.329, 12.358], [-1.14, -11.644, 12.342], [-4.507, -8.002, 12.793], [-4.551, -3.33, 12.8], [-4.491, -12.654, 12.786], [-2.706, -5.963, 12.775], [-2.767, -1.319, 12.818], [-2.691, -10.621, 12.801], [-0.243, -5.922, 13.967], [-0.314, -1.306, 14.046], [-0.223, -10.582, 14.023], [-2.074, -8.037, 14.009], [-2.1, -3.356, 14.03], [-2.045, -12.689, 13.988], [-3.6, -6.964, 14.382], [-3.658, -2.332, 14.441], [-3.589, -11.636, 14.396], [-1.178, -4.656, 15.21], [-1.229, 0.008, 15.216], [-1.142, -9.302, 15.286], [-2.759, -5.853, 15.534], [-2.902, -1.174, 15.6], [-2.761, -10.576, 15.601], [-4.454, -8.006, 15.585], [-4.412, -3.537, 15.556], [-4.407, -12.777, 15.535], [-4.903, -1.61, 17.701], [-2.419, -0.288, 17.601], [-4.78, -4.364, 17.602], [-2.318, -3.05, 17.693], [-4.795, -7.294, 17.631], [-2.385, -5.824, 17.614], [-4.816, -10.025, 17.687], [-2.287, -8.627, 17.684], [-4.736, -12.823, 17.618], [-2.323, -11.384, 17.628], [-1.575, -1.624, 19.764], [-4.069, -0.214, 19.752], [-1.526, -4.456, 19.708], [-3.994, -3.017, 19.775], [-1.519, -7.186, 19.709], [-4.033, -5.816, 19.698], [-1.501, -10.029, 19.755], [-3.969, -8.621, 19.776], [-1.525, -12.819, 19.644], [-3.955, -11.44, 19.754], [-3.2, -1.629, 21.842], [-0.761, -0.232, 21.842], [-3.178, -4.423, 21.842], [-0.738, -3.026, 21.842], [-3.155, -7.217, 21.842], [-0.716, -5.82, 21.842], [-3.132, -10.011, 21.842], [-0.693, -8.614, 21.842], [-3.109, -12.806, 21.842], [-0.67, -11.408, 21.842], [-4.834, -1.629, 24.03], [-2.395, -0.232, 24.03], [-4.811, -4.423, 24.03], [-2.372, -3.026, 24.03], [-4.789, -7.217, 24.03], [-2.349, -5.82, 24.03], [-4.766, -10.011, 24.03], [-2.326, -8.614, 24.03], [-4.743, -12.806, 24.03], [-2.304, -11.408, 24.03]]}, "structure_relaxed_by_DFT": {"cell_angstrom": [[-4.901, 0.0, 0.0], [0.114, -13.971, 0.0], [0.0, 0.0, 29.53]], "elements": ["O", "O", "O", "O", "O", "O", "Zn", "Zn", "Zn", "W", "W", "W", "O", "O", "O", "O", "O", "O", "O", "O", "O", "O", "O", "O", "W", "W", "W", "Zn", "Zn", "Zn", "O", "O", "O", "O", "O", "O", "O", "O", "O", "O", "O", "O", "Zn", "Zn", "Zn", "W", "W", "W", "O", "O", "O", "O", "O", "O", "O", "O", "O", "O", "O", "O", "W", "W", "W", "Zn", "Zn", "Zn", "O", "O", "O", "O", "O", "O", "Rh", "Rh", "Rh", "Rh", "Rh", "Rh", "Rh", "Rh", "Rh", "Rh", "Rh", "Rh", "Rh", "Rh", "Rh", "Rh", "Rh", "Rh", "Rh", "Rh", "Rh", "Rh", "Rh", "Rh", "Rh", "Rh", "Rh", "Rh", "Rh", "Rh", "Rh", "Rh", "Rh", "Rh", "Rh", "Rh", "Rh", "Rh", "Rh", "Rh"], "positions_angstrom": [[-2.04, -8.113, 5.503], [-2.078, -3.456, 5.503], [-2.002, -12.769, 5.503], [-0.279, -5.847, 5.5], [-0.317, -1.19, 5.5], [-0.241, -10.504, 5.5], [-3.591, -9.308, 6.032], [-3.629, -4.651, 6.032], [-3.553, -13.964, 6.032], [-1.161, -6.977, 6.558], [-1.199, -2.32, 6.558], [-1.123, -11.633, 6.558], [-4.554, -8.014, 7.081], [-4.592, -3.357, 7.081], [-4.516, -12.67, 7.081], [-2.671, -5.949, 7.081], [-2.709, -1.292, 7.081], [-2.633, -10.606, 7.081], [-0.248, -5.97, 8.253], [-0.286, -1.313, 8.253], [-0.21, -10.627, 8.253], [-2.083, -7.998, 8.256], [-2.121, -3.341, 8.256], [-2.045, -12.655, 8.256], [-3.616, -6.988, 8.725], [-3.654, -2.331, 8.725], [-3.578, -11.645, 8.725], [-1.186, -4.659, 9.477], [-1.225, -0.002, 9.477], [-1.148, -9.316, 9.477], [-2.878, -5.79, 9.826], [-2.916, -1.134, 9.826], [-2.84, -10.447, 9.826], [-4.36, -8.18, 9.826], [-4.398, -3.523, 9.826], [-4.322, -12.837, 9.826], [-1.901, -8.181, 11.212], [-1.947, -3.517, 11.224], [-1.878, -12.829, 11.209], [-0.417, -5.801, 11.2], [-0.466, -1.134, 11.23], [-0.391, -10.453, 11.218], [-3.595, -9.319, 11.53], [-3.64, -4.656, 11.528], [-3.669, -0.01, 11.535], [-1.152, -6.99, 12.319], [-1.204, -2.332, 12.338], [-1.134, -11.646, 12.327], [-4.505, -8.004, 12.762], [-4.555, -3.341, 12.774], [-4.493, -12.667, 12.751], [-2.693, -5.96, 12.742], [-2.752, -1.314, 12.791], [-2.682, -10.626, 12.772], [-0.245, -5.93, 13.941], [-0.314, -1.312, 13.999], [-0.228, -10.596, 13.978], [-2.056, -8.031, 13.967], [-2.088, -3.353, 13.988], [-2.034, -12.696, 13.957], [-3.596, -6.967, 14.358], [-3.654, -2.336, 14.406], [-3.586, -11.652, 14.367], [-1.177, -4.652, 15.215], [-1.22, -0.009, 15.224], [-1.139, -9.309, 15.293], [-2.768, -5.84, 15.494], [-2.939, -1.184, 15.591], [-2.792, -10.582, 15.571], [-4.398, -8.038, 15.552], [-4.378, -3.535, 15.537], [-4.396, -12.802, 15.491], [-4.929, -1.602, 17.643], [-2.441, -0.294, 17.53], [-4.783, -4.365, 17.531], [-2.305, -3.061, 17.642], [-4.784, -7.277, 17.578], [-2.405, -5.832, 17.563], [-4.845, -10.033, 17.64], [-2.277, -8.605, 17.64], [-4.722, -12.803, 17.57], [-2.354, -11.358, 17.583], [-1.572, -1.616, 19.72], [-4.07, -0.216, 19.708], [-1.524, -4.436, 19.675], [-4.007, -3.016, 19.73], [-1.524, -7.191, 19.679], [-4.029, -5.813, 19.664], [-1.5, -10.016, 19.715], [-3.971, -8.614, 19.727], [-1.534, -12.821, 19.617], [-3.971, -11.435, 19.711], [-3.208, -1.623, 21.775], [-0.769, -0.226, 21.775], [-3.186, -4.417, 21.775], [-0.746, -3.02, 21.775], [-3.163, -7.211, 21.775], [-0.723, -5.814, 21.775], [-3.14, -10.006, 21.775], [-0.701, -8.608, 21.775], [-3.117, -12.8, 21.775], [-0.678, -11.403, 21.775], [-4.842, -1.623, 23.962], [-2.403, -0.226, 23.962], [-4.819, -4.417, 23.962], [-2.38, -3.02, 23.962], [-4.796, -7.212, 23.962], [-2.357, -5.814, 23.962], [-4.774, -10.006, 23.962], [-2.334, -8.609, 23.962], [-4.751, -12.8, 23.962], [-2.312, -11.403, 23.962]]}, "run_times": ["search of a film's placings with PET-MAD (112 atoms): 116 s on 16 vCPUs (AMD EPYC).", "r²SCAN+rVV10 relaxation of a slab, 5 runs (40 to 112 atoms): 55 to 250 s each on 16 vCPUs (AMD EPYC).", "r²SCAN+rVV10 levels of a slab (112 atoms): 60 s on 16 vCPUs (AMD EPYC)."]}